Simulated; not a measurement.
{"formula": "Sr2HfIrO6", "space_group": "C2/m", "property": "band gap", "method": {"name": "HSE06, without phonons or spin–orbit coupling", "program": "dft", "known_error": "In our one test on a magnet of a 4d or 5d metal HSE06's gap was about 2 eV wider than the measured one, and in 44 magnetic insulators of 3d metals it missed by 0.7 eV on average."}, "notes": ["The least direct gap is taken within one spin.", "HSE06 with spin–orbit coupling isn't set up here for magnets.", "Spin–orbit coupling, which is left out, may change this gap.", "An atomic sphere holds only a third to three quarters of a 4d or 5d ion's spin.", "Coordinates of k are in the reciprocal axes of the conventional cell.", "The remaining notes are on the crystal's structure and ground state.", "Without a U, r²SCAN can turn an insulating oxide or halide with moments into a metal.", "The magnetic orders were compared without spin–orbit coupling, which is strong on Ir, and can change which is lowest.", "r²SCAN can give a metal moments that are too large, or that the real one lacks, and can choose the wrong order."], "caution": "Some of these results are doubtful; see the notes after them.", "structure": {"cell": {"a": 9.818, "b": 5.661, "c": 5.719, "beta": 125.49}, "sites": [["Sr", "4i", 0.2487, 0, 0.745], ["Hf", "2a", 0, 0, 0], ["Ir", "2d", 0, 0.5, 0.5], ["O", "4i", 0.2539, 0, 0.1982], ["O", "8j", 0.0294, 0.2536, 0.2825]], "relaxed_in": "r²SCAN", "starting_structure": "a calculated one, made by putting other elements into a structure from the Materials Project or the Crystallography Open Database and relaxing it with the learned potential PET-OMat"}, "values": {"band_gap_eV": 0.23, "gap_type": "indirect", "valence_top_at": "zone-boundary point k = (1, 0, 0)", "conduction_bottom_at": "Γ", "least_direct_gap_eV": 1.32, "least_direct_gap_at": "zone-boundary point k = (0.5, 0.5, −0.5)", "band_gap_with_spin_orbit_eV": null, "sizes_of_the_largest_moments_within_atomic_spheres_μB": {"Ir": 0.52}}, "ground_state": {"method": "r²SCAN", "program": "dft", "energy_above_hull_meV_per_atom": 5, "band_gap_eV": 0.0, "band_gap_with_spin_orbit_eV": 0.0, "magnetic_order": "ferromagnetic"}, "notes_on_the_results": {"notes": ["Both edges belong to the minority spin.", "HSE06 can hold up moments and open a false gap in a compound of a 4d or 5d metal that is really a metal, as many ruthenates and molybdates are.", "The remaining notes are on the crystal's structure and ground state.", "Spin–orbit coupling takes the ground state's largest spin moment from 0.46 to 0.24 μB."]}, "run_times": {"this_property": ["HSE06 single point with band energies, 2 runs (10 atoms, 5×5×5 k-mesh, spin-polarised): 85 s (bands at 7 k-points) and 1.8 min (bands at 9 k-points) on 16 vCPUs (AMD EPYC).", "PBEsol+U single point, 4 runs (10 atoms, 3×3×3 k-mesh, spin-polarised): 7 to 10 s each on 4 vCPUs (AMD EPYC), summing to 34 s.", "PBEsol+U search for the lowest filling of the orbitals (10 atoms, 3×3×3 k-mesh, spin-polarised, light settings): 1.7 min on 4 vCPUs (AMD EPYC).", "PBEsol+U single point (10 atoms, 3×3×3 k-mesh, spin-polarised): 40 s on 4 vCPUs (AMD EPYC).", "HSE06 single point with band energies (10 atoms, 5×5×5 k-mesh, bands at 9 k-points, spin-polarised): 8.1 min on 16 vCPUs (Intel Xeon).", "Together these used 3.2 vCPU-hours."]}}